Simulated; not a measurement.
{"formula": "Li2CdGeS4", "space_group": "Pmn2_1", "property": "relaxed structure and ground state", "method": {"name": "PBEsol", "program": "VASP 6.6.1", "in_general": "The crystal is relaxed with density functional theory in VASP, a plane-wave PAW code, using PBEsol, a GGA functional, with spin. DFT starts from a learned potential's guess (PET-MAD or PET-OMat) where that lies near the starting structure, and from the starting structure too where the guess goes far. A few collinear magnetic orders are tried wherever a moment survives, and the relaxation keeps the starting symmetry unless such an order lowers it. All this is at 0 K, for perfectly ordered crystals, without zero-point energy, spin–orbit coupling, a Hubbard U or long-range dispersion forces. VASP gives the energies, forces and stresses, and our own optimiser moves the atoms and the cell, with the stress corrected for the finite cutoff."}, "values": {"volume_Å3_per_atom": 20.91, "density_g_per_cm3": 3.25, "formation_energy_eV_per_atom": -0.861, "band_gap_eV": 2.3, "least_direct_gap_eV": 2.3, "magnetic_order": "none"}, "structure": {"cell": {"a": 7.712, "b": 6.816, "c": 6.364}, "sites": [["Li", "4b", 0.2457, 0.1711, 0], ["Cd", "2a", 0, 0.3515, 0.4977], ["Ge", "2a", 0, 0.6735, 1.0003], ["S", "2a", 0, 0.3631, 0.8955], ["S", "2a", 0, 0.6922, 0.3493], ["S", "4b", 0.2309, 0.8337, 0.8787]], "relaxed_in": "PBEsol", "starting_structure": "a measured one from the Crystallography Open Database", "before_relaxation": {"space_group": "Pmn2_1", "cell": {"a": 7.737, "b": 6.85, "c": 6.369}, "sites": [["Li", "4b", 0.2454, 0.1689, 0], ["Cd", "2a", 0, 0.3525, 0.4947], ["Ge", "2a", 0, 0.6739, 0.9981], ["S", "2a", 0, 0.3659, 0.8947], ["S", "2a", 0, 0.6928, 0.3441], ["S", "4b", 0.2293, 0.8313, 0.8768]]}}, "measured": ["Measured at an unlisted temperature: a = 7.737 Å, b = 6.850 Å and c = 6.369 Å (Lekse et al., Inorganic Chemistry, 2009; COD 4302973). The relaxed volume is 0.9% smaller. In the measured cell, the relaxed fractional coordinates put every atom within 0.03 Å of its measured place."], "notes_on_the_results": {"notes": ["Relaxed Li₂CdGeS₄: space group Pmn2_1, 16 atoms in the primitive cell, 20.91 Å³ per atom, 3.25 g/cm³", "Neighbours: Li has 4 S at 2.37 to 2.43 Å [LiS₄ tetrahedron, angles 106 to 113°]. Cd has 4 S (1 at 2.51, 1 at 2.53 and 2 at 2.54 Å) [CdS₄ tetrahedron]. Ge has 4 S (2 at 2.22 and 2 at 2.23 Å) [GeS₄ tetrahedron]. S1 has 1 Ge at 2.22 Å, 2 Li at 2.40 Å and 1 Cd at 2.53 Å. S2 has 1 Ge at 2.22 Å, 2 Li at 2.37 Å and 1 Cd at 2.51 Å. S3 has 1 Ge at 2.23 Å, 2 Li at 2.42 and 2.43 Å and 1 Cd at 2.54 Å. The shortest Li–Li distance is 3.79 Å, Li–Cd 3.80 Å, Cd–Ge 3.85 Å and Li–Ge 3.88 Å.", "Formation energy: −0.861 eV per atom, from bcc Li (space group Im-3m), hcp Cd (space group P6_3/mmc), Ge (space group Fd-3m) and orthorhombic S₈ (space group Fddd).", "Magnetism: no moments survive from a start with parallel spins.", "Band gap (PBEsol): 2.30 eV, direct, at Γ."]}, "run_times": {"this_calculation": ["VASP, PBEsol single point, 2 runs (16 atoms): 25 s (3×3×3 k-mesh, spin-polarised, light settings) and 45 s (72 k-points) on 32 vCPUs.", "The learned potential PET-OMat, finite-difference Hessian to precondition DFT's relaxation (16 atoms): 12 s on 4 vCPUs (Intel Xeon).", "VASP, PBEsol relaxation (16 atoms, 3×3×3 k-mesh, 3 steps): 41 s on 32 vCPUs (Intel Xeon).", "VASP, PBEsol single point with band energies (16 atoms, 36 k-points, bands at 59 k-points): 58 s on 32 vCPUs (Intel Xeon).", "Together these used 91 vCPU-minutes."]}}